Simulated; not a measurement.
{"formula": "BiSe2", "space_group": "P1", "property": "refractive index and optical absorption", "method": {"name": "r²SCAN with spin–orbit coupling, by independent particles, with the shift that would give HSE06's gap without the coupling, and without excitons, local fields or phonons", "program": "dft", "known_error": "In our tests it missed 15 measured gaps of compounds of Tl, Pb or Bi by 0.4 eV on average, mostly too low, and eight refractive indices were 4% too high."}, "notes": ["Each transition is smeared by 0.1 eV, which limits how well an onset is placed.", "Local fields would lower the index and the absorption most for light polarised perpendicular to its layers. In our tests on four layered semiconductors, that index less the one within the layers was 0.2 to 0.6 too high, so a large birefringence may be half the real one, and a small one many times too small or of the wrong sign.", "The remaining notes are on the crystal's structure and ground state.", "Without spin–orbit coupling, the gap in r²SCAN+rVV10 of a compound of Pb, Bi or Po can be far wider than the real one, as it is in PbTe and Bi₂Te₃.", "With spin–orbit coupling a gap in r²SCAN+rVV10 is usually too narrow, so it needn't be nearer the real one than the gap without."], "caution": "The crystal's structure or ground state is in some doubt; see the notes after the results.", "structure": {"cell": {"a": 4.104, "b": 5.724, "c": 8.148, "alpha": 107.3, "beta": 90.48, "gamma": 89.92}, "sites": [["Bi", "1a", 0, 0, 0], ["Bi", "1a", 0.0078, 0.274, 0.5758], ["Se", "1a", 0.0612, 0.4965, 0.9145], ["Se", "1a", 0.5008, 0.9578, 0.6961], ["Se", "1a", 0.5038, 0.0323, 0.2367], ["Se", "1a", 0.5047, 0.5655, 0.4781]], "relaxed_in": "r²SCAN+rVV10", "starting_structure": "a calculated one from the Alexandria database"}, "values": {"refractive_index_at_long_wavelengths": 3.95, "electronic_permittivity": 15.6, "refractive_index_at_589_nm": 4.42, "refractive_index_at_589_nm_by_polarisation": {"at 3° from a": 4.01, "at 26° from c": 4.27, "at 43° from b": 4.95}, "birefringence_at_long_wavelengths": 0.475, "birefringence_at_589_nm": 0.942, "abbe_number": null, "onset_of_direct_absorption_at_1_per_μm_eV": 1.08, "onset_above_band_gap_eV": 0.34, "onset_of_direct_absorption_at_10_per_μm_eV": 1.36, "direct_absorption_at_589_nm_per_μm": 42, "efficiency_of_an_ideal_solar_cell_0.5_μm_thick_by_direct_absorption_percent": 18.6}, "ground_state": {"method": "r²SCAN+rVV10", "program": "dft", "energy_above_hull_meV_per_atom": 104, "magnetic_order": "none"}, "notes_on_the_results": {"notes": ["Every transition is moved up by 0.36 eV, which without the coupling would make the least direct gap 1.61 eV, as in HSE06. The coupling narrows r²SCAN's least direct gap by 0.55 eV, to 0.70 eV, which the shift makes 1.05 eV. It narrows r²SCAN's band gap by 0.59 eV, and the same change turns the 1.33 eV in HSE06 into 0.74 eV.", "The polarisations' onsets lie close together: their spread, from where one reaches 1 per μm to where all do, is 0.06 eV.", "Up to 8 eV, the mean ε₂, smoothed by 0.1 eV, has a peak of 18 at 2.3 eV.", "Light of 589 nm lies above the direct gap, so the index there is the real part of a complex one, which we haven't tested and which can change fast with the wavelength. The mean index doesn't rise from 656 nm to 486, where it is 4.67 and 3.68, so it has no Abbe number.", "Sunlight (AM1.5G) offers 58.5 mA/cm² above the band gap of 0.74 eV, of which a film 500 nm thick on a mirror, with no reflection at its front, absorbs 44.7 by direct transitions. With only the radiative loss of a perfect absorber with that gap, a film's efficiency would be 18.6%.", "Without the coupling, by the same functional and shift, absorption would reach 1 per μm at 1.61 eV, which is 0.28 eV above its band gap of 1.33 eV; at 589 nm the absorption would be 23 per μm and the index 4.96; a film's efficiency would be 23.5%.", "The remaining notes are on the crystal's structure and ground state.", "Another structure of this formula, one from the Materials Project in space group C2/m, lies 88 meV per atom below the crystal."]}, "run_times": {"this_property": ["r²SCAN single point, 2 runs (6 atoms): 11 s (60 k-points) and 22 s (224 k-points) on 4 vCPUs (AMD EPYC).", "r²SCAN single point with band energies (6 atoms, 60 k-points, bands at 196 k-points): 9 s on 16 vCPUs (AMD EPYC).", "r²SCAN single point with band energies, 3 runs (6 atoms, 60 k-points): from 11 s (bands at 15 k-points) to 15 s (bands at 61 k-points) on 4 vCPUs (AMD EPYC), summing to 38 s.", "HSE06 single point with band energies (6 atoms, 96 k-points, bands at 12 k-points): 29 s on 16 vCPUs (AMD EPYC).", "r²SCAN+SOC single point with band energies (6 atoms, 60 k-points, with a search for the band edges over many further k-points): 14 s on 16 vCPUs (AMD EPYC).", "r²SCAN+SOC single point with independent-particle optics (6 atoms, 160 k-points, 1,280-point k-mesh for the optics, 160 bands): 6.5 min on 16 vCPUs (AMD EPYC).", "r²SCAN single point with independent-particle optics (6 atoms, 160 k-points, 1,280-point k-mesh for the optics, 80 bands): 73 s on 16 vCPUs (AMD EPYC).", "r²SCAN single point with independent-particle optics (6 atoms, 96 k-points, 48-point k-mesh for the optics, 80 bands, k·p interpolation between the k-points): 39 s on 4 vCPUs (AMD EPYC).", "Together these used 2.4 vCPU-hours."]}}